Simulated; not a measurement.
{"material": "Ta₅Si₃ on AlGaN₂(000-1)", "family": "contacts to nitride semiconductors", "design": {"semiconductor": "AlGaN2", "face": "(000-1)", "contact": "Ta5Si3"}, "name": "Ta₅Si₃ on AlGaN₂(000-1)", "semiconductor": "AlGaN2", "semiconductor_face": "(000-1)", "contact": "Ta5Si3", "contact_structure": "relaxed from COD 1528331", "contact_space_group": "I4/mcm", "spin": "none, so any magnetic order is left out", "terminating_element": null, "segregated_element": null, "method": "Periodic cells of alternating semiconductor and contact, each with two interfaces and its own orientation of the contact, which takes the strain. The learned potential PET-MAD chose each cell's endings and arrangement. Our DFT code then relaxed all but the semiconductor's middle in r²SCAN (PAW, 480 eV). A barrier joins r²SCAN's Fermi level to the bulk's HSE06 band edges through the electrostatic potential in that middle, with spin–orbit coupling in the valence edge. It is the named face's, and the interface energy is the mean of that face's and the opposite one's. The interface energy is against the bulk semiconductor and the strained contact, whose strain energy is the learned potential's, at the chemical potentials given, which are in the middle of any range that is left free, and against the pure element for any added atoms. That with no reservoir has each cell at the potentials that favour it least, of those that the two crystals allow with the difference between the two mixed elements held as given. A relaxation has settled once its forces are under 0.12 eV/Å and the next step promises under 0.03 eV, or once they are under 0.35 eV/Å and two steps have gained under 0.03 eV.", "check_against_measurements": {"summary": "This method failed its comparison with measurements on such contacts. Against published electron barriers of 13 contacts on GaN and AlN, it was 1.16 eV off (root mean square), though studies of n-type and p-type layers differ by more than that among themselves. Within one study, the difference between two contacts was 1.00 eV off, which is worse than the 0.42 eV of predicting none. AlGaN₂, BN, most compounds and interface energies are unchecked. That comparison came before the search was made to favour stoichiometric faces, and a rerun of most of its cases was still worse than predicting none. The calculated gaps of GaN and AlN are 3.15 and 5.61 eV, against a measured 3.43 (Liu et al., MRS Proceedings) and 6.02 (Physical Review B 82, 075208, 2010). So these values are this method's, and aren't known to be a real contact's.", "properties": {}}, "notes": ["across this face the ordered alloy is a stack of pure planes, and each face is tried with only three of its four endings, so which parent compound's layer the contact meets, and a surplus of up to a plane, needn't be a preference", "on this polar face the barrier is rough, as the potential's slope in the semiconductor's middle is followed in a straight line to the face", "every interface is clean and at 0 K; the search lets the outer 3 to 4 Å of each crystal mix, which for a reactive metal can take up most or all of the contact, as that may be only 11 Å thick", "the search is short and can miss the lowest arrangement, and the barriers have no image lowering or band bending", "the k-mesh is shifted to leave out the zone's centre, so states at a band's very edge aren't sampled; a negative barrier means that the Fermi level lies in the band, and its size is rough", "VASP supplied the band edges' small steps from the k-mesh to the true extrema, and the spin–orbit shift", "the two mixed elements' chemical potentials differ as the energies of formation of AlN and GaN do, or as nearly as the contact allows", "in choosing the cells, any more or less N than a stoichiometric face has was priced at whichever end of the semiconductor's range of chemical potentials favours it least", "AlGaN₂ is an ordered crystal, which stands for the alloy with equal parts", "the search could add or remove outer atoms, so the element that meets the contact needn't be the one that usually ends this face"], "electron_barrier_eV": 1.57, "hole_barrier_eV": 2.61, "hse06_band_gap_eV": 4.18, "interface_energy_J_per_m2": 2.09, "interface_energy_with_no_reservoir_J_per_m2": 2.42, "values_are": "means over the cells", "cells_without_a_result": 0, "barrier_standard_error_eV": 0.19, "barrier_standard_error_is": "from the 0.27 eV by which such a contact's cells usually scatter", "chemical_potentials_against_the_elements_eV": {"Al": -2.6, "Ga": -0.65, "N": -0.65, "Ta": -0.53, "Si": -0.89}, "cells": [{"contact_face": "(103)", "contact_strains_percent": [-3.6, -4.8], "area_angstrom2": 68.5, "formula": "Al32Ga32N68Si23Ta39", "electron_barrier_eV": 1.73, "hole_barrier_eV": 2.45, "interface_energy_J_per_m2": 1.98, "rough_electron_barrier_at_the_opposite_face_eV": 1.44, "k_mesh": [4, 4, 1], "largest_force_eV_per_angstrom": 0.283, "relaxation_settled": true, "thickest_mixed_layer_angstrom": 0.8, "contact_atoms": 62, "contact_atoms_over_3.6_angstrom_from_the_semiconductors": 36, "structure_from_the_learned_potential": {"lattice_angstrom": [[-3.145, 5.448, 0.0], [-7.864, -8.172, 0.0], [0.576, -3.646, 35.031]], "species": ["Ta", "Ta", "Si", "Si", "Ta", "Ta", "Si", "Ta", "Ta", "Ta", "Si", "Si", "Ta", "Ta", "N", "Ta", "Si", "N", "N", "Ta", "N", "Ga", "N", "Ga", "Ga", "Ga", "Ga", "N", "Ga", "N", "Ga", "N", "N", "N", "N", "Ga", "Al", "Al", "Al", "Al", "Al", "Al", "Al", "Al", "N", "N", "N", "N", "N", "N", "N", "N", "Ga", "Ga", "Ga", "Ga", "Ga", "Ga", "Ga", "Ga", "N", "N", "N", "N", "N", "N", "N", "N", "Al", "Al", "Al", "Al", "Al", "Al", "Al", "Al", "N", "N", "N", "N", "N", "N", "N", "N", "Ga", "Ga", "Ga", "Ga", "Ga", "Ga", "Ga", "Ga", "N", "N", "N", "N", "N", "N", "N", "N", "Al", "Al", "Al", "Al", "Al", "Al", "Al", "Al", "N", "N", "N", "N", "N", "N", "N", "N", "Ga", "Ga", "Ga", "Ga", "Ga", "Ga", "Ga", "Ga", "N", "N", "N", "N", "N", "N", "N", "N", "Al", "Al", "Al", "Al", "Al", "Al", "Al", "Al", "N", "N", "N", "N", "N", "N", "N", "N", "Si", "Si", "Ta", "Ta", "Ta", "N", "Ta", "Ta", "Si", "Ta", "Si", "Ta", "Si", "Ta", "Ta", "Si", "Ta", "Ta", "Si", "Ta", "Si", "Ta", "Ta", "Ta", "Si", "Ta", "Si", "Ta", "Si", "Ta", "Ta", "Ta", "Si", "Ta", "Si", "Ta", "Si", "Ta", "Ta", "Ta", "Si", "Ta", "Si", "Ta", "Si", "Ta"], "cartesian_positions_angstrom": [[-9.046, -4.938, -13.281], [-3.013, 1.051, -12.908], [-9.587, -2.561, -12.867], [-3.208, -1.52, -12.502], [-4.654, -3.636, -12.374], [-3.756, 4.138, -12.405], [-6.932, -4.719, -12.017], [-5.486, -0.37, -11.93], [-8.201, -0.952, -11.556], [-8.102, -7.028, -10.985], [-2.4, 2.504, -10.645], [-6.336, -2.515, -10.65], [-8.768, -3.586, -10.616], [-5.037, 2.595, -10.606], [-1.017, -0.789, -10.35], [-2.99, -0.037, -10.356], [-6.918, 0.87, -10.107], [-5.056, 0.514, -9.884], [-9.413, -1.692, -9.802], [-6.296, -4.975, -9.642], [-4.719, 2.676, -7.386], [-3.168, 3.629, -8.046], [-3.083, -0.043, -7.399], [-6.273, -1.939, -7.977], [-4.719, 0.812, -7.892], [-9.454, -1.826, -7.846], [-3.151, -1.886, -8.178], [-6.325, -5.368, -7.382], [-1.544, 0.981, -8.068], [-3.183, 5.438, -7.331], [-4.556, -4.505, -7.714], [-1.653, 2.716, -7.233], [-6.229, -0.128, -7.206], [-7.887, -2.648, -7.177], [-4.652, -2.682, -7.218], [-8.112, -4.395, -7.944], [-7.869, -2.704, -5.314], [-6.262, -0.041, -5.324], [-4.712, 2.717, -5.424], [-6.318, -5.421, -5.4], [-4.69, -2.702, -5.34], [-3.115, -0.017, -5.428], [-9.464, -5.452, -5.354], [-0.02, -0.006, -5.394], [-9.463, -1.792, -4.838], [-4.714, -4.55, -4.846], [-3.116, -1.814, -4.824], [-7.88, -4.535, -4.818], [-6.278, -1.838, -4.774], [-4.692, 0.9, -4.849], [-3.165, 3.636, -4.823], [-1.577, 0.903, -4.826], [-9.436, -1.816, -2.846], [-4.718, -4.54, -2.846], [-3.145, -1.816, -2.846], [-7.864, -4.54, -2.846], [-6.291, -1.816, -2.846], [-4.718, 0.908, -2.846], [-3.145, 3.632, -2.846], [-1.573, 0.908, -2.846], [-7.864, -2.724, -2.178], [-6.291, 0.0, -2.178], [-4.718, 2.724, -2.178], [-6.291, -5.448, -2.178], [-4.718, -2.724, -2.178], [-3.145, 0.0, -2.178], [-9.436, -5.448, -2.178], [0.0, 0.0, -2.178], [-7.864, -2.724, -0.286], [-6.291, 0.0, -0.286], [-4.718, 2.724, -0.286], [-6.291, -5.448, -0.286], [-4.718, -2.724, -0.286], [-3.145, 0.0, -0.286], [-9.436, -5.448, -0.286], [0.0, 0.0, -0.286], [-9.436, -1.816, 0.286], [-4.718, -4.54, 0.286], [-3.145, -1.816, 0.286], [-7.864, -4.54, 0.286], [-6.291, -1.816, 0.286], [-4.718, 0.908, 0.286], [-3.145, 3.632, 0.286], [-1.573, 0.908, 0.286], [-9.436, -1.816, 2.252], [-4.718, -4.54, 2.252], [-3.145, -1.816, 2.252], [-7.864, -4.54, 2.252], [-6.291, -1.816, 2.252], [-4.718, 0.908, 2.252], [-3.145, 3.632, 2.252], [-1.573, 0.908, 2.252], [-7.864, -2.724, 2.919], [-6.291, 0.0, 2.919], [-4.718, 2.724, 2.919], [-6.291, -5.448, 2.919], [-4.718, -2.724, 2.919], [-3.145, 0.0, 2.919], [-9.436, -5.448, 2.919], [0.0, 0.0, 2.919], [-7.854, -2.718, 4.801], [-6.291, -0.002, 4.813], [-4.723, 2.718, 4.8], [-6.284, -5.446, 4.811], [-4.718, -2.726, 4.81], [-3.148, -0.003, 4.81], [-9.436, -5.442, 4.8], [0.001, 0.004, 4.799], [-9.426, -1.82, 5.386], [-4.712, -4.537, 5.414], [-3.149, -1.827, 5.4], [-7.859, -4.529, 5.382], [-6.284, -1.816, 5.422], [-4.726, 0.905, 5.402], [-3.156, 3.632, 5.367], [-1.575, 0.912, 5.37], [-3.17, 3.642, 7.303], [-7.85, -4.506, 7.326], [-1.577, 0.921, 7.31], [-9.412, -1.827, 7.335], [-4.737, 0.899, 7.356], [-3.147, -1.848, 7.351], [-4.717, -4.534, 7.376], [-6.28, -1.82, 7.387], [-9.442, -5.414, 7.945], [-0.005, 0.01, 7.964], [-3.148, -0.017, 7.966], [-6.302, -5.454, 7.987], [-4.705, 2.713, 8.046], [-7.844, -2.712, 8.096], [-6.306, -0.009, 8.092], [-4.715, -2.726, 8.116], [-9.46, -5.348, 9.783], [-3.145, -0.073, 9.809], [-7.836, -8.111, 9.828], [-6.322, -5.537, 9.839], [-4.672, 2.74, 9.939], [-7.876, -2.681, 10.019], [-6.348, -0.012, 9.982], [-4.674, -2.741, 10.02], [-1.609, 0.977, 10.291], [-9.467, -1.833, 10.498], [-7.847, -4.544, 10.459], [-4.711, 0.866, 10.451], [-3.119, 3.722, 10.483], [-3.063, -1.824, 10.534], [-4.819, -4.602, 10.543], [-6.261, -1.8, 10.742], [-4.517, 0.388, 12.198], [-8.264, -4.822, 12.224], [-1.932, 1.192, 12.236], [-5.554, -4.554, 12.52], [-2.832, 4.275, 12.587], [-4.294, -3.02, 12.796], [-2.891, -1.576, 12.757], [-5.846, -1.719, 12.823], [-4.08, 2.27, 13.414], [-7.252, -6.609, 13.828], [-7.886, -0.892, 14.1], [-6.291, 1.189, 14.098], [-1.387, -0.031, 14.315], [-7.894, -3.439, 14.338], [-1.952, 2.422, 14.834], [-10.321, -3.348, 15.192], [-3.761, 0.223, 15.159], [-5.429, -4.407, 15.681], [-3.957, -2.324, 15.722], [-4.53, 3.348, 15.747], [-7.707, -5.413, 16.087], [-6.218, -1.166, 16.095], [-9.079, -1.64, 16.542], [-0.879, 0.588, 16.918], [-7.31, -3.299, 16.978], [-5.772, 1.465, 17.321], [-3.196, 1.713, 17.351], [-9.57, -4.339, 17.491], [-7.772, 0.002, 17.872], [-3.378, -0.846, 17.848], [-5.201, -3.065, 18.284], [-7.016, -5.261, 18.693], [-5.749, -0.698, 18.719], [-3.978, 3.667, 19.009], [-10.342, -2.385, 19.144], [-7.76, -2.146, 19.282], [-3.107, -2.786, 19.568], [-1.649, 1.466, 19.581], [-4.477, 0.993, 20.006], [-7.31, 0.525, 20.42], [-2.689, -0.68, 20.392], [-9.031, -4.056, 20.756], [-6.467, -3.789, 20.937], [-4.96, -1.691, 21.008], [-3.19, 2.68, 21.312], [-6.608, -6.379, 21.365]]}, "structure_relaxed_in_r2scan": {"lattice_angstrom": [[-3.145, 5.448, 0.0], [-7.864, -8.172, 0.0], [0.531, -3.789, 35.138]], "species": ["Ta", "Ta", "Si", "Si", "Ta", "Ta", "Si", "Ta", "Ta", "Ta", "Si", "Si", "Ta", "Ta", "N", "Ta", "Si", "N", "N", "Ta", "N", "Ga", "N", "Ga", "Ga", "Ga", "Ga", "N", "Ga", "N", "Ga", "N", "N", "N", "N", "Ga", "Al", "Al", "Al", "Al", "Al", "Al", "Al", "Al", "N", "N", "N", "N", "N", "N", "N", "N", "Ga", "Ga", "Ga", "Ga", "Ga", "Ga", "Ga", "Ga", "N", "N", "N", "N", "N", "N", "N", "N", "Al", "Al", "Al", "Al", "Al", "Al", "Al", "Al", "N", "N", "N", "N", "N", "N", "N", "N", "Ga", "Ga", "Ga", "Ga", "Ga", "Ga", "Ga", "Ga", "N", "N", "N", "N", "N", "N", "N", "N", "Al", "Al", "Al", "Al", "Al", "Al", "Al", "Al", "N", "N", "N", "N", "N", "N", "N", "N", "Ga", "Ga", "Ga", "Ga", "Ga", "Ga", "Ga", "Ga", "N", "N", "N", "N", "N", "N", "N", "N", "Al", "Al", "Al", "Al", "Al", "Al", "Al", "Al", "N", "N", "N", "N", "N", "N", "N", "N", "Si", "Si", "Ta", "Ta", "Ta", "N", "Ta", "Ta", "Si", "Ta", "Si", "Ta", "Si", "Ta", "Ta", "Si", "Ta", "Ta", "Si", "Ta", "Si", "Ta", "Ta", "Ta", "Si", "Ta", "Si", "Ta", "Si", "Ta", "Ta", "Ta", "Si", "Ta", "Si", "Ta", "Si", "Ta", "Ta", "Ta", "Si", "Ta", "Si", "Ta", "Si", "Ta"], "cartesian_positions_angstrom": [[-9.045, -4.843, -13.351], [-3.027, 1.126, -12.983], [-9.595, -2.459, -12.893], [-3.224, -1.439, -12.568], [-4.671, -3.546, -12.406], [-3.743, 4.221, -12.465], [-6.937, -4.648, -12.069], [-5.513, -0.28, -11.957], [-8.211, -0.878, -11.583], [-8.152, -6.977, -10.927], [-2.44, 2.572, -10.72], [-6.314, -2.442, -10.624], [-8.789, -3.524, -10.684], [-5.065, 2.722, -10.667], [-1.137, -0.692, -10.448], [-3.031, 0.061, -10.373], [-6.925, 0.978, -10.137], [-5.131, 0.647, -9.891], [-9.433, -1.648, -9.821], [-6.304, -4.89, -9.668], [-4.706, 2.684, -7.359], [-3.148, 3.623, -8.101], [-3.098, -0.027, -7.373], [-6.257, -1.961, -8.013], [-4.732, 0.83, -7.892], [-9.448, -1.807, -7.878], [-3.143, -1.87, -8.165], [-6.338, -5.351, -7.368], [-1.527, 0.98, -8.056], [-3.163, 5.435, -7.314], [-4.567, -4.514, -7.734], [-1.655, 2.715, -7.214], [-6.239, -0.135, -7.216], [-7.886, -2.656, -7.194], [-4.647, -2.696, -7.202], [-8.136, -4.41, -7.961], [-7.873, -2.703, -5.34], [-6.269, -0.044, -5.341], [-4.712, 2.724, -5.431], [-6.321, -5.417, -5.409], [-4.691, -2.706, -5.346], [-3.123, -0.012, -5.43], [-9.464, -5.451, -5.359], [-0.019, -0.005, -5.405], [-9.462, -1.789, -4.822], [-4.716, -4.553, -4.824], [-3.119, -1.812, -4.806], [-7.881, -4.53, -4.804], [-6.282, -1.839, -4.768], [-4.702, 0.901, -4.832], [-3.163, 3.638, -4.804], [-1.58, 0.903, -4.809], [-9.436, -1.816, -2.846], [-4.718, -4.54, -2.846], [-3.145, -1.816, -2.846], [-7.864, -4.54, -2.846], [-6.291, -1.816, -2.846], [-4.718, 0.908, -2.846], [-3.145, 3.632, -2.846], [-1.573, 0.908, -2.846], [-7.864, -2.724, -2.178], [-6.291, 0.0, -2.178], [-4.718, 2.724, -2.178], [-6.291, -5.448, -2.178], [-4.718, -2.724, -2.178], [-3.145, 0.0, -2.178], [-9.436, -5.448, -2.178], [0.0, 0.0, -2.178], [-7.864, -2.724, -0.286], [-6.291, 0.0, -0.286], [-4.718, 2.724, -0.286], [-6.291, -5.448, -0.286], [-4.718, -2.724, -0.286], [-3.145, 0.0, -0.286], [-9.436, -5.448, -0.286], [0.0, 0.0, -0.286], [-9.436, -1.816, 0.286], [-4.718, -4.54, 0.286], [-3.145, -1.816, 0.286], [-7.864, -4.54, 0.286], [-6.291, -1.816, 0.286], [-4.718, 0.908, 0.286], [-3.145, 3.632, 0.286], [-1.573, 0.908, 0.286], [-9.436, -1.816, 2.252], [-4.718, -4.54, 2.252], [-3.145, -1.816, 2.252], [-7.864, -4.54, 2.252], [-6.291, -1.816, 2.252], [-4.718, 0.908, 2.252], [-3.145, 3.632, 2.252], [-1.573, 0.908, 2.252], [-7.864, -2.724, 2.919], [-6.291, 0.0, 2.919], [-4.718, 2.724, 2.919], [-6.291, -5.448, 2.919], [-4.718, -2.724, 2.919], [-3.145, 0.0, 2.919], [-9.436, -5.448, 2.919], [0.0, 0.0, 2.919], [-7.859, -2.721, 4.81], [-6.292, -0.004, 4.818], [-4.725, 2.714, 4.808], [-6.289, -5.45, 4.82], [-4.719, -2.728, 4.815], [-3.151, -0.006, 4.818], [-9.44, -5.445, 4.807], [-0.0, 0.002, 4.81], [-9.43, -1.822, 5.382], [-4.714, -4.539, 5.4], [-3.148, -1.829, 5.393], [-7.865, -4.535, 5.372], [-6.285, -1.818, 5.406], [-4.727, 0.902, 5.397], [-3.159, 3.628, 5.365], [-1.58, 0.91, 5.366], [-3.171, 3.637, 7.315], [-7.857, -4.511, 7.328], [-1.582, 0.917, 7.32], [-9.414, -1.835, 7.354], [-4.743, 0.89, 7.365], [-3.145, -1.853, 7.356], [-4.718, -4.538, 7.371], [-6.28, -1.826, 7.381], [-9.444, -5.423, 7.947], [-0.014, 0.003, 7.948], [-3.153, -0.024, 7.956], [-6.304, -5.451, 7.955], [-4.706, 2.704, 8.029], [-7.835, -2.722, 8.063], [-6.312, -0.017, 8.073], [-4.714, -2.73, 8.088], [-9.466, -5.354, 9.81], [-3.157, -0.078, 9.817], [-7.845, -8.118, 9.838], [-6.327, -5.535, 9.823], [-4.674, 2.728, 9.944], [-7.868, -2.686, 10.013], [-6.358, -0.027, 9.984], [-4.696, -2.746, 10.008], [-1.624, 0.956, 10.294], [-9.455, -1.835, 10.388], [-7.849, -4.551, 10.438], [-4.726, 0.86, 10.438], [-3.13, 3.718, 10.471], [-3.074, -1.839, 10.512], [-4.826, -4.598, 10.52], [-6.258, -1.813, 10.714], [-4.529, 0.349, 12.175], [-8.254, -4.856, 12.213], [-1.954, 1.176, 12.245], [-5.542, -4.571, 12.519], [-2.832, 4.229, 12.622], [-4.295, -3.042, 12.825], [-2.897, -1.63, 12.714], [-5.869, -1.744, 12.814], [-4.082, 2.211, 13.414], [-7.285, -6.629, 13.879], [-7.918, -0.904, 14.102], [-6.288, 1.134, 14.128], [-1.412, -0.085, 14.305], [-7.906, -3.45, 14.364], [-1.997, 2.36, 14.909], [-10.338, -3.386, 15.21], [-3.779, 0.165, 15.178], [-5.458, -4.42, 15.698], [-3.959, -2.38, 15.777], [-4.542, 3.307, 15.759], [-7.737, -5.445, 16.121], [-6.232, -1.19, 16.103], [-9.109, -1.676, 16.571], [-0.908, 0.535, 16.947], [-7.335, -3.323, 17.01], [-5.784, 1.418, 17.376], [-3.223, 1.673, 17.387], [-9.598, -4.384, 17.533], [-7.807, -0.041, 17.901], [-3.392, -0.884, 17.883], [-5.228, -3.107, 18.307], [-7.066, -5.314, 18.74], [-5.78, -0.752, 18.758], [-4.011, 3.612, 19.067], [-10.388, -2.437, 19.18], [-7.808, -2.198, 19.311], [-3.152, -2.844, 19.609], [-1.691, 1.429, 19.628], [-4.528, 0.937, 20.083], [-7.374, 0.462, 20.484], [-2.732, -0.729, 20.442], [-9.084, -4.109, 20.784], [-6.537, -3.849, 21.011], [-5.022, -1.771, 21.05], [-3.233, 2.634, 21.402], [-6.649, -6.441, 21.402]]}}, {"contact_face": "(103)", "contact_strains_percent": [-3.6, -4.8], "area_angstrom2": 68.5, "formula": "Al32Ga32N67Si22Ta38", "electron_barrier_eV": 1.41, "hole_barrier_eV": 2.77, "interface_energy_J_per_m2": 2.2, "rough_electron_barrier_at_the_opposite_face_eV": 1.68, "k_mesh": [4, 4, 1], "largest_force_eV_per_angstrom": 0.132, "relaxation_settled": true, "thickest_mixed_layer_angstrom": 0.1, "contact_atoms": 60, "contact_atoms_over_3.6_angstrom_from_the_semiconductors": 37, "structure_from_the_learned_potential": {"lattice_angstrom": [[-3.145, 5.448, 0.0], [-7.864, -8.172, 0.0], [-0.064, -4.179, 34.537]], "species": ["Si", "Ta", "Ta", "Si", "Ta", "Si", "Ta", "Ta", "Ta", "Si", "Ta", "Ta", "Si", "Ta", "Si", "N", "Ta", "N", "N", "Ga", "N", "Ga", "Ga", "N", "Ga", "N", "Ga", "Ga", "N", "N", "N", "Ga", "N", "Ga", "N", "Al", "Al", "Al", "Al", "Al", "Al", "Al", "Al", "N", "N", "N", "N", "N", "N", "N", "N", "Ga", "Ga", "Ga", "Ga", "Ga", "Ga", "Ga", "Ga", "N", "N", "N", "N", "N", "N", "N", "N", "Al", "Al", "Al", "Al", "Al", "Al", "Al", "Al", "N", "N", "N", "N", "N", "N", "N", "N", "Ga", "Ga", "Ga", "Ga", "Ga", "Ga", "Ga", "Ga", "N", "N", "N", "N", "N", "N", "N", "N", "Al", "Al", "Al", "Al", "Al", "Al", "Al", "Al", "N", "N", "N", "N", "N", "N", "N", "N", "Ga", "Ga", "Ga", "Ga", "Ga", "Ga", "Ga", "Ga", "N", "N", "N", "N", "N", "N", "N", "N", "Al", "Al", "Al", "Al", "Al", "Al", "Al", "Al", "N", "N", "N", "N", "N", "N", "N", "N", "Ta", "Si", "Si", "Ta", "Ta", "Ta", "Ta", "Si", "Ta", "Ta", "Si", "Ta", "Si", "Ta", "Ta", "Ta", "Si", "Ta", "Si", "Ta", "Si", "Ta", "Ta", "Ta", "Si", "Ta", "Si", "Ta", "Si", "Ta", "Ta", "Ta", "Si", "Ta", "Si", "Ta", "Si", "Ta", "Ta", "Ta", "Si", "Ta", "Si", "Ta"], "cartesian_positions_angstrom": [[-3.148, 3.353, -13.085], [-4.448, -1.263, -13.038], [-2.595, 0.938, -12.661], [-2.081, -1.469, -12.25], [-8.62, -4.937, -12.242], [-8.579, -2.392, -11.843], [-6.993, -0.387, -11.673], [-3.191, 5.523, -11.579], [-6.165, -3.385, -11.302], [-4.709, 0.647, -11.306], [-3.354, -3.192, -10.83], [-3.6, 2.775, -10.632], [-4.885, -1.359, -10.302], [-6.448, -5.886, -10.234], [-1.168, 1.928, -10.091], [-4.779, -4.603, -10.033], [-2.569, -0.331, -10.014], [-6.492, -1.802, -9.884], [-3.653, 4.467, -9.66], [-4.69, -4.544, -8.011], [-6.258, -5.462, -7.365], [-4.678, 0.939, -8.089], [-6.38, -1.827, -7.935], [-3.113, -0.044, -7.4], [-3.193, 3.754, -7.839], [-6.251, 0.021, -7.369], [-1.526, 1.012, -7.762], [-7.879, -4.581, -8.04], [-4.774, -2.751, -7.312], [-4.697, 2.694, -7.247], [-7.901, -2.783, -7.306], [-3.165, -1.963, -7.973], [-1.612, 2.832, -7.198], [-9.475, -1.893, -8.0], [-7.862, -8.098, -7.133], [-7.869, -2.739, -5.387], [-6.278, 0.004, -5.422], [-4.713, 2.708, -5.358], [-6.28, -5.454, -5.405], [-4.732, -2.736, -5.397], [-3.146, -0.02, -5.407], [-9.444, -5.41, -5.319], [0.006, 0.025, -5.285], [-9.416, -1.805, -4.801], [-4.71, -4.549, -4.846], [-3.152, -1.826, -4.84], [-7.844, -4.546, -4.813], [-6.297, -1.814, -4.85], [-4.708, 0.888, -4.833], [-3.162, 3.644, -4.783], [-1.6, 0.922, -4.816], [-9.436, -1.816, -2.846], [-4.718, -4.54, -2.846], [-3.145, -1.816, -2.846], [-7.864, -4.54, -2.846], [-6.291, -1.816, -2.846], [-4.718, 0.908, -2.846], [-3.145, 3.632, -2.846], [-1.573, 0.908, -2.846], [-7.864, -2.724, -2.178], [-6.291, 0.0, -2.178], [-4.718, 2.724, -2.178], [-6.291, -5.448, -2.178], [-4.718, -2.724, -2.178], [-3.145, 0.0, -2.178], [-9.436, -5.448, -2.178], [0.0, 0.0, -2.178], [-7.864, -2.724, -0.286], [-6.291, 0.0, -0.286], [-4.718, 2.724, -0.286], [-6.291, -5.448, -0.286], [-4.718, -2.724, -0.286], [-3.145, 0.0, -0.286], [-9.436, -5.448, -0.286], [0.0, 0.0, -0.286], [-9.436, -1.816, 0.286], [-4.718, -4.54, 0.286], [-3.145, -1.816, 0.286], [-7.864, -4.54, 0.286], [-6.291, -1.816, 0.286], [-4.718, 0.908, 0.286], [-3.145, 3.632, 0.286], [-1.573, 0.908, 0.286], [-9.436, -1.816, 2.252], [-4.718, -4.54, 2.252], [-3.145, -1.816, 2.252], [-7.864, -4.54, 2.252], [-6.291, -1.816, 2.252], [-4.718, 0.908, 2.252], [-3.145, 3.632, 2.252], [-1.573, 0.908, 2.252], [-7.864, -2.724, 2.919], [-6.291, 0.0, 2.919], [-4.718, 2.724, 2.919], [-6.291, -5.448, 2.919], [-4.718, -2.724, 2.919], [-3.145, 0.0, 2.919], [-9.436, -5.448, 2.919], [0.0, 0.0, 2.919], [-7.865, -2.727, 4.794], [-6.285, 0.005, 4.798], [-4.71, 2.723, 4.808], [-6.292, -5.452, 4.802], [-4.715, -2.722, 4.798], [-3.139, 0.007, 4.812], [-9.441, -5.446, 4.807], [-0.007, -0.002, 4.805], [-9.443, -1.83, 5.382], [-4.717, -4.541, 5.375], [-3.137, -1.814, 5.382], [-7.87, -4.543, 5.384], [-6.295, -1.814, 5.371], [-4.713, 0.908, 5.411], [-3.145, 3.637, 5.426], [-1.567, 0.916, 5.427], [-9.454, -1.853, 7.317], [-6.299, -1.804, 7.305], [-3.122, -1.815, 7.319], [-7.88, -4.547, 7.323], [-4.723, -4.541, 7.316], [-4.71, 0.906, 7.371], [-3.146, 3.65, 7.391], [-1.554, 0.936, 7.392], [-6.306, -5.482, 7.939], [-4.719, -2.705, 7.956], [-7.862, -2.729, 7.998], [-6.306, -0.005, 8.02], [-3.118, -0.011, 8.035], [-4.715, 2.727, 8.06], [-9.436, -5.413, 8.106], [-7.862, -8.159, 8.127], [-6.302, -5.542, 9.772], [-4.706, -2.711, 9.802], [-7.852, -2.774, 9.852], [-3.092, -0.06, 9.887], [-6.37, 0.016, 9.896], [-4.732, 2.728, 9.943], [-9.405, -5.342, 10.004], [-7.853, -8.139, 10.042], [-4.82, -4.517, 10.35], [-4.713, 0.848, 10.389], [-6.312, -1.84, 10.488], [-7.728, -4.534, 10.543], [-3.182, -1.876, 10.546], [-1.579, 0.994, 10.559], [-9.36, -1.847, 10.572], [-3.211, 3.673, 10.648], [-6.038, -4.054, 12.07], [-1.782, 1.483, 12.352], [-5.973, -1.44, 12.354], [-4.445, 0.713, 12.368], [-8.728, -1.788, 12.601], [-3.529, -2.43, 12.698], [-3.527, 3.444, 12.758], [-2.33, -0.409, 13.545], [-8.817, -4.46, 13.673], [-7.057, 0.271, 13.988], [-6.484, -5.437, 14.21], [-7.96, -7.56, 14.218], [-5.004, 1.894, 14.452], [-6.325, -2.848, 14.572], [-4.466, -0.583, 14.971], [-2.658, 1.568, 15.345], [-3.918, -2.978, 15.354], [-8.836, -1.94, 15.782], [-2.465, 4.134, 15.838], [-1.896, -1.504, 15.914], [-6.572, -0.9, 16.266], [-8.032, -5.158, 16.305], [-5.193, -4.675, 16.702], [-5.518, 1.257, 17.078], [-6.962, -3.014, 17.161], [-0.625, 0.363, 17.455], [-3.205, 0.121, 17.535], [-4.696, -1.992, 17.652], [-6.481, -6.35, 18.018], [-3.025, 2.68, 18.013], [-9.073, -3.279, 18.439], [-7.251, -1.07, 18.858], [-8.513, -5.651, 18.863], [-2.423, -1.836, 19.18], [-3.928, -3.949, 19.291], [-6.509, -4.202, 19.437], [-3.314, 4.633, 19.727], [-4.757, 0.382, 19.749], [-1.934, 0.865, 20.179], [-6.968, -6.847, 20.577], [-3.702, 2.528, 20.616], [-5.224, -2.327, 20.937], [-7.792, -2.561, 21.091], [-9.296, -4.62, 21.103]]}, "structure_relaxed_in_r2scan": {"lattice_angstrom": [[-3.145, 5.448, 0.0], [-7.864, -8.172, 0.0], [0.07, -4.175, 34.576]], "species": ["Si", "Ta", "Ta", "Si", "Ta", "Si", "Ta", "Ta", "Ta", "Si", "Ta", "Ta", "Si", "Ta", "Si", "N", "Ta", "N", "N", "Ga", "N", "Ga", "Ga", "N", "Ga", "N", "Ga", "Ga", "N", "N", "N", "Ga", "N", "Ga", "N", "Al", "Al", "Al", "Al", "Al", "Al", "Al", "Al", "N", "N", "N", "N", "N", "N", "N", "N", "Ga", "Ga", "Ga", "Ga", "Ga", "Ga", "Ga", "Ga", "N", "N", "N", "N", "N", "N", "N", "N", "Al", "Al", "Al", "Al", "Al", "Al", "Al", "Al", "N", "N", "N", "N", "N", "N", "N", "N", "Ga", "Ga", "Ga", "Ga", "Ga", "Ga", "Ga", "Ga", "N", "N", "N", "N", "N", "N", "N", "N", "Al", "Al", "Al", "Al", "Al", "Al", "Al", "Al", "N", "N", "N", "N", "N", "N", "N", "N", "Ga", "Ga", "Ga", "Ga", "Ga", "Ga", "Ga", "Ga", "N", "N", "N", "N", "N", "N", "N", "N", "Al", "Al", "Al", "Al", "Al", "Al", "Al", "Al", "N", "N", "N", "N", "N", "N", "N", "N", "Ta", "Si", "Si", "Ta", "Ta", "Ta", "Ta", "Si", "Ta", "Ta", "Si", "Ta", "Si", "Ta", "Ta", "Ta", "Si", "Ta", "Si", "Ta", "Si", "Ta", "Ta", "Ta", "Si", "Ta", "Si", "Ta", "Si", "Ta", "Ta", "Ta", "Si", "Ta", "Si", "Ta", "Si", "Ta", "Ta", "Ta", "Si", "Ta", "Si", "Ta"], "cartesian_positions_angstrom": [[-3.25, 3.383, -13.04], [-4.586, -1.231, -13.085], [-2.715, 0.97, -12.648], [-2.228, -1.426, -12.238], [-8.705, -4.854, -12.211], [-8.689, -2.327, -11.809], [-7.108, -0.366, -11.637], [-3.31, 5.522, -11.567], [-6.234, -3.337, -11.274], [-4.817, 0.656, -11.285], [-3.466, -3.17, -10.88], [-3.768, 2.79, -10.588], [-4.946, -1.335, -10.269], [-6.606, -5.836, -10.262], [-1.31, 1.938, -10.124], [-4.895, -4.582, -10.036], [-2.692, -0.284, -9.948], [-6.553, -1.748, -9.856], [-3.77, 4.514, -9.68], [-4.722, -4.558, -8.019], [-6.277, -5.46, -7.316], [-4.641, 0.919, -8.092], [-6.388, -1.812, -7.92], [-3.078, -0.066, -7.368], [-3.193, 3.748, -7.857], [-6.254, 0.038, -7.352], [-1.489, 1.016, -7.807], [-7.869, -4.55, -8.076], [-4.783, -2.754, -7.301], [-4.683, 2.682, -7.233], [-7.905, -2.761, -7.286], [-3.149, -1.999, -7.965], [-1.607, 2.836, -7.214], [-9.473, -1.876, -8.034], [-7.852, -8.112, -7.142], [-7.878, -2.735, -5.395], [-6.282, 0.01, -5.427], [-4.71, 2.704, -5.36], [-6.293, -5.455, -5.41], [-4.736, -2.737, -5.4], [-3.136, -0.021, -5.42], [-9.443, -5.41, -5.344], [0.006, 0.022, -5.304], [-9.425, -1.807, -4.784], [-4.715, -4.548, -4.825], [-3.152, -1.83, -4.824], [-7.853, -4.541, -4.796], [-6.298, -1.81, -4.832], [-4.704, 0.885, -4.819], [-3.16, 3.643, -4.774], [-1.594, 0.924, -4.804], [-9.436, -1.816, -2.846], [-4.718, -4.54, -2.846], [-3.145, -1.816, -2.846], [-7.864, -4.54, -2.846], [-6.291, -1.816, -2.846], [-4.718, 0.908, -2.846], [-3.145, 3.632, -2.846], [-1.573, 0.908, -2.846], [-7.864, -2.724, -2.178], [-6.291, 0.0, -2.178], [-4.718, 2.724, -2.178], [-6.291, -5.448, -2.178], [-4.718, -2.724, -2.178], [-3.145, 0.0, -2.178], [-9.436, -5.448, -2.178], [0.0, 0.0, -2.178], [-7.864, -2.724, -0.286], [-6.291, 0.0, -0.286], [-4.718, 2.724, -0.286], [-6.291, -5.448, -0.286], [-4.718, -2.724, -0.286], [-3.145, 0.0, -0.286], [-9.436, -5.448, -0.286], [0.0, 0.0, -0.286], [-9.436, -1.816, 0.286], [-4.718, -4.54, 0.286], [-3.145, -1.816, 0.286], [-7.864, -4.54, 0.286], [-6.291, -1.816, 0.286], [-4.718, 0.908, 0.286], [-3.145, 3.632, 0.286], [-1.573, 0.908, 0.286], [-9.436, -1.816, 2.252], [-4.718, -4.54, 2.252], [-3.145, -1.816, 2.252], [-7.864, -4.54, 2.252], [-6.291, -1.816, 2.252], [-4.718, 0.908, 2.252], [-3.145, 3.632, 2.252], [-1.573, 0.908, 2.252], [-7.864, -2.724, 2.919], [-6.291, 0.0, 2.919], [-4.718, 2.724, 2.919], [-6.291, -5.448, 2.919], [-4.718, -2.724, 2.919], [-3.145, 0.0, 2.919], [-9.436, -5.448, 2.919], [0.0, 0.0, 2.919], [-7.866, -2.728, 4.802], [-6.288, 0.004, 4.807], [-4.713, 2.723, 4.816], [-6.294, -5.453, 4.813], [-4.717, -2.723, 4.808], [-3.14, 0.005, 4.819], [-9.442, -5.445, 4.816], [-0.008, -0.003, 4.81], [-9.444, -1.833, 5.371], [-4.718, -4.54, 5.373], [-3.139, -1.815, 5.381], [-7.871, -4.542, 5.379], [-6.296, -1.814, 5.369], [-4.714, 0.908, 5.402], [-3.149, 3.637, 5.416], [-1.568, 0.916, 5.416], [-9.455, -1.862, 7.319], [-6.299, -1.805, 7.317], [-3.127, -1.819, 7.333], [-7.882, -4.546, 7.335], [-4.723, -4.542, 7.329], [-4.705, 0.908, 7.371], [-3.152, 3.65, 7.394], [-1.555, 0.937, 7.394], [-6.307, -5.491, 7.909], [-4.722, -2.708, 7.954], [-7.863, -2.726, 7.986], [-6.294, 0.001, 7.997], [-3.119, -0.009, 8.018], [-4.715, 2.724, 8.045], [-9.444, -5.415, 8.081], [-7.868, -8.161, 8.111], [-6.322, -5.542, 9.762], [-4.704, -2.714, 9.829], [-7.848, -2.777, 9.867], [-3.079, -0.058, 9.89], [-6.354, 0.023, 9.891], [-4.726, 2.729, 9.952], [-9.413, -5.338, 10.008], [-7.868, -8.144, 10.058], [-4.824, -4.548, 10.292], [-4.697, 0.86, 10.403], [-6.314, -1.825, 10.453], [-7.738, -4.542, 10.473], [-3.174, -1.876, 10.51], [-1.584, 0.995, 10.556], [-9.374, -1.849, 10.549], [-3.216, 3.67, 10.626], [-5.878, -4.067, 12.085], [-1.764, 1.499, 12.352], [-6.056, -1.441, 12.301], [-4.417, 0.625, 12.378], [-8.868, -1.78, 12.585], [-3.617, -2.392, 12.693], [-3.509, 3.487, 12.782], [-2.328, -0.393, 13.562], [-8.81, -4.435, 13.681], [-7.052, 0.297, 13.964], [-6.458, -5.414, 14.272], [-7.977, -7.532, 14.244], [-4.991, 1.919, 14.413], [-6.344, -2.826, 14.558], [-4.448, -0.547, 15.038], [-2.64, 1.594, 15.357], [-3.92, -2.963, 15.35], [-8.832, -1.923, 15.81], [-2.485, 4.164, 15.838], [-1.906, -1.49, 15.94], [-6.575, -0.869, 16.265], [-8.051, -5.13, 16.315], [-5.192, -4.651, 16.721], [-5.51, 1.282, 17.086], [-6.958, -2.991, 17.178], [-0.625, 0.386, 17.513], [-3.196, 0.151, 17.562], [-4.69, -1.956, 17.672], [-6.469, -6.322, 18.045], [-3.039, 2.719, 18.032], [-9.074, -3.254, 18.442], [-7.226, -1.041, 18.895], [-8.509, -5.619, 18.892], [-2.421, -1.801, 19.236], [-3.908, -3.916, 19.299], [-6.488, -4.17, 19.453], [-3.3, 4.673, 19.771], [-4.742, 0.403, 19.782], [-1.914, 0.911, 20.237], [-6.937, -6.809, 20.626], [-3.689, 2.564, 20.683], [-5.171, -2.296, 20.974], [-7.743, -2.544, 21.149], [-9.267, -4.571, 21.113]]}}], "notes_on_the_results": {"notes": ["the search could add or remove atoms at the chemical potentials given, as if from a reservoir, and the interface energy includes what that gained; had the two crystals been their only source, with pure elements left over or the alloy's proportions shifted, the same cells would give 2.42 J/m², or less if those elements reacted in turn"]}, "run_times": ["structure search with the learned potential PET-MAD, 2 runs (191 to 194 atoms): 819 to 1,237 s each on 16 vCPUs (AMD EPYC).", "r²SCAN relaxation in our DFT code, 2 runs (191 to 194 atoms): 374 to 1,615 s each on 16 vCPUs (Intel Xeon).", "r²SCAN single point in our DFT code (194 atoms): 1,070 s on 16 vCPUs (AMD EPYC).", "r²SCAN single point in our DFT code (191 atoms): 180 s on 16 vCPUs (AMD EPYC)."]}